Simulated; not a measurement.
{"formula": "Y2MgGa2", "space_group": "P4/mbm", "property": "plasma frequency and Fermi velocity", "method": {"name": "r²SCAN", "program": "The DFT code and BoltzTraP2 26.3.1", "known_error": "In our tests on 28 metals, its plasma frequencies missed the measured ones by 13% in the median and were mostly too high, most of all in the magnets Fe and FeSn, at 1.7 and 2.6 times the measured."}, "notes": ["BoltzTraP2 interpolated the bands from 240 irreducible k-points. The sums over the Fermi surface are at 300 K, without spin–orbit coupling. The plasma frequency is Drude's, unscreened. All electrons are taken to have one mean free path λ, which isn't calculated. Correlations that make electrons heavier are left out."], "values": {"plasma_frequency_eV": 3.16, "rms_fermi_velocity_1e5_m_per_s": 4.03, "resistivity_times_mean_free_path_1e-16_ohm_m2": 20.6, "lowest_plasma_frequency_eV": 2.76, "highest_plasma_frequency_eV": 3.84, "resistivity_times_mean_free_path_along_best_axis_1e-16_ohm_m2": 13.4, "resistivity_times_mean_free_path_along_worst_axis_1e-16_ohm_m2": 28.1}, "structure": {"cell": {"a": 7.407, "c": 4.252}, "sites": [["Y", "4g", 0.1743, 0.6743, 0], ["Mg", "2b", 0, 0, 0.5], ["Ga", "4h", 0.3775, 0.8775, 0.5]], "relaxed_in": "r²SCAN", "starting_structure": "a calculated one from the Materials Project"}, "ground_state": {"method": "r²SCAN", "program": "dft", "energy_above_hull_meV_per_atom": 18, "magnetic_order": "none"}, "notes_on_the_results": {"notes": ["The plasma frequency is 2.76 eV in the ab plane and 3.84 along c, with a root mean square of 3.16. On their own k-mesh, these sums have 0.55 states per eV and atom at the Fermi level.", "The resistivity times λ is 28.1 × 10⁻¹⁶ Ω m² in the ab plane and 13.4 along c, with a harmonic mean of 20.6."]}, "run_times": {"this_property": ["r²SCAN single point with band energies (10 atoms, 192 k-points, bands at 48 k-points): 20 s on 4 vCPUs (AMD EPYC).", "r²SCAN single point with band energies, 4 runs (10 atoms, 192 k-points): from 8 s (bands at 100 k-points) to 15 s (bands at 320 k-points) on 16 vCPUs (AMD EPYC), summing to 46 s.", "BoltzTraP2, band interpolation and Boltzmann transport, 3 runs (10 atoms, 7 bands): from 3 s (48 irreducible k-points) to 3 s (240 irreducible k-points) on 4 vCPUs (AMD EPYC), summing to 9 s.", "Together these used 14 vCPU-minutes."]}}